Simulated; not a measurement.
{"formula": "CoTe2", "space_group": "P-3m1", "property": "core-level binding energy in X-ray photoemission", "of": {"line": "Te 3d5/2"}, "method": {"name": "HSE06 without the valence electrons' spin–orbit coupling, with a core electron lifted to the Fermi level on one atom in a supercell of 36 atoms, and the valence electrons relaxed (ΔSCF)", "program": "dft", "known_error": "In our tests without moments, this calculation in HSE06 put 15 measured lines of elements past Ti too low by 0.4 to 2.8 eV, so only differences between one element's crystals should be set against measurements."}, "notes": ["The energies are the calculation's own, with no measured line to set their scale. In the supercell, the DFT code's search for a lower state of the electrons was off. Satellites, vibrations and surfaces are left out.", "The remaining notes are on the crystal's structure and ground state.", "A real form can lie above another if it is made at high pressure or temperature. DFT can also misrank two forms, as r²SCAN puts rutile above anatase, and hcp Co above bcc."], "structure": {"cell": {"a": 3.748, "c": 5.542}, "sites": [["Co", "1a", 0, 0, 0], ["Te", "2d", "1/3", "2/3", 0.2382]], "relaxed_in": "r²SCAN+rVV10", "starting_structure": "a calculated one from the Materials Project"}, "values": {"binding_energy_from_the_fermi_level_eV": 569.25, "counted_from": "the Fermi level"}, "ground_state": {"method": "r²SCAN+rVV10", "program": "dft", "energy_above_hull_meV_per_atom": 21, "magnetic_order": "none"}, "notes_on_the_results": {"notes": ["The same calculation in plain r²SCAN gives 572.15 eV. Part of that difference is the core's own, and alike in all of the element's crystals.", "The remaining notes are on the crystal's structure and ground state.", "The crystal lies 21 meV per atom above another structure of this formula, a measured one (COD 1011357) in space group Pnnm."]}, "run_times": {"this_property": ["HSE06 single point (3 atoms, 432 k-points): 23 s on 16 vCPUs (AMD EPYC).", "HSE06 ΔSCF core-level binding energy from a ground state and a spin-polarised core-hole run (36 atoms, 36 k-points): 3.7 h on 32 vCPUs (Intel Xeon).", "r²SCAN+rVV10 single point (3 atoms, 432 k-points): 13 s on 4 vCPUs (AMD EPYC).", "r²SCAN single point (3 atoms, 432 k-points): 12 s on 4 vCPUs (AMD EPYC).", "r²SCAN ΔSCF core-level binding energy from a ground state and a spin-polarised core-hole run (36 atoms, 36 k-points): 6.0 min on 16 vCPUs (AMD EPYC).", "Together these used 120 vCPU-hours."]}}